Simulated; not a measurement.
{"formula": "WCrFeAl", "space_group": "F-43m", "property": "Bader charges", "method": {"name": "r²SCAN, with Bader's analysis of the density", "program": "our DFT code", "known_error": "In our tests on over 100 crystals, our DFT code's and VASP's mean charges of an element differed by 0.01 e in the median, and by about 0.3 e at most, in perchlorates, where our DFT code's match a calculation with all the electrons."}, "notes": ["Sites are numbered by element in the order of the structure's list, and are given only where an element's atoms differ by 0.05 e or more.", "A range is over the atoms of one site, which the magnetic order or its distortion makes unlike.", "A Bader charge is not an oxidation state: in a salt it's usually smaller, and in an alloy it also counts how the atoms share the space.", "Our own script averages the atoms' charges, and gives any maximum of the density on a bond between two like atoms of a non-metal or metalloid to those atoms.", "Electrons between the atoms, as in an electride, count as an atom's unless the density has a maximum there.", "The values leave out spin–orbit coupling.", "The remaining notes are on the crystal's structure and ground state.", "r²SCAN puts the magnetic metals Cr, Fe and Co too low in energy beside many of their compounds, so one that has been made can seem unstable, most of all where that element is among its competing phases.", "r²SCAN can give a metal moments that are too large, or that the real one lacks, and can choose the wrong order."], "caution": "The crystal's structure or ground state is in some doubt; see the notes after the results.", "values": {"mean_charges_e": {"W": -0.43, "Cr": -0.14, "Fe": -0.92, "Al": 1.49}, "charges_of_unlike_sites_e": {"Cr": {"from": -0.21, "to": -0.08}, "Fe": {"from": -1.05, "to": -0.78}}, "mean_basin_volumes_Å3": {"W": 17.9, "Cr": 12.6, "Fe": 14.5, "Al": 7.1}}, "structure": {"cell": {"a": 5.928}, "sites": [["W", "4a", 0, 0, 0], ["Cr", "4c", 0.25, 0.25, 0.25], ["Fe", "4d", 0.75, 0.75, 0.75], ["Al", "4b", 0.5, 0.5, 0.5]], "relaxed_in": "r²SCAN", "starting_structure": "a calculated one from the Open Quantum Materials Database"}, "ground_state": {"method": "r²SCAN", "program": "our DFT code", "energy_above_hull_meV_per_atom": 195, "magnetic_order": "ferrimagnetic"}, "notes_on_the_results": {"notes": ["The remaining notes are on the crystal's structure and ground state.", "In its magnetic order, a distortion strains the crystal by up to 0.8% and shifts atoms by up to 0.06 Å, which is averaged out in the structure that is given."]}, "run_times": {"this_property": ["Our DFT code, r²SCAN single point with Bader charges (8 atoms, 2,048 k-points, spin-polarised): 1.9 min on 16 vCPUs (Intel Xeon)."]}}